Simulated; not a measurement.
{"molecule": "Fe(C6H6)(C4H6)", "what": "How (benzene)(butadiene)iron ionises, takes up an electron and breaks into ions, in the gas", "formula": "C10H12Fe", "ligands": {"C6H6": "benzene", "C4H6": "butadiene"}, "about": "Each species is calculated as one molecule in vacuum, in its lowest form found. Molecules are chosen to fill series, and some have never been made.", "method": {"program": "PySCF 2.15.1, with density fitting. Our own code converges most of its orbitals, by direct minimisation, moves the atoms, and does some of its sums in a faster order.", "structures": "Relaxed in ωB97X-D3(BJ) and def2-TZVP (def2-SVP on C and H past 12 atoms), with core potentials beyond Kr, and with diffuse s and p functions for an anion. Differences of its forces gave the harmonic vibrations. Hirshfeld's charges and spins rest on spherical, spin-restricted Hartree–Fock atoms in their ground configurations, with fractional fillings.", "search": "A neutral's shapes, conformers and spins were searched with the learned potential OrbMol-v2, and then with DFT. Each ion was relaxed in its likely spins, first in def2-SVP, from the neutral's structure, from forms that the potential proposed and, with up to 8 atoms, from stretched and bent ones. It's the lowest form that any start reached, even if its bonds changed. Other isomers weren't searched for, and may lie lower.", "energies": "Differences of single points on those structures, with all electrons and scalar relativity (X2C), in x2c-TZVPPall with diffuse s, p and d functions (on H, x2c-TZVPall with a diffuse s). Each electronic state is the lowest found in ωB97X-D3(BJ), and the other methods start from it. Open shells are unrestricted, and so is a singlet where that was found to lower it. The main method is ωB97M-V, whose VV10 term is added after convergence, and B2GP-PLYP is a double hybrid. Each species has the spin that is lowest in ωB97M-V, unless all three other functionals put another lower. PBE0, and r²SCAN more so, tend to spread a hole or an extra electron too widely, which makes such ions too stable. An anion counts only if it holds its electron, in ωB97M-V and at its own structure, since the energy of one that doesn't depends on the basis.", "shared_terms": "Every method's value includes the same spin–orbit shift, from two-component X2C with Boettger's screening, in a split-valence basis, with 30% exact and 70% non-collinear Slater exchange, whose spin part is scaled where a transition metal's spin would otherwise change. In tests that scaling itself lowered a state by up to 0.14 eV (2% of an ionisation energy), and which states had it isn't recorded. The shift can also miss much of a degenerate level's lowering, which matters most in small radicals of heavy metals. Adiabatic values and thresholds are for 0 K, with the same unscaled zero-point energies. Vertical ones have none. An affinity is positive where the anion lies below the neutral.", "neutrals_whose_search_was_refined_in_PBE0-D3(BJ)_in_dft": ["Fe(C6H6)(C4H6)", "Fe(C4H6)", "C6H6", "Fe(C6H6)", "1,3-C4H6"]}, "checks_against_measurements": ["On 24 measured vertical ionisation energies of transition metals' compounds (d⁰ and d¹⁰ halides and oxides, metallocenes and two carbonyls), ωB97M-V is off by a mean of 0.22 eV (2.3%), which passes the limit of 5% that was set beforehand, as do its trends. It had no case like this one, so this counts as unchecked.", "On 23 measured adiabatic ionisation energies of transition metals' compounds (small oxides, carbonyls, Cp compounds and three monofluorides), ωB97M-V is off by a mean of 0.22 eV (2.9%), which passes the limit of 5% that was set beforehand, as do its trends. It had no case like this one, so this counts as unchecked.", "On 36 measured adiabatic electron affinities of transition metals' compounds (mostly oxides and carbonyls, with only two halides), ωB97M-V is off by a mean of 0.20 eV (9.8%), which passes the limit of 12% that was set beforehand, as do its trends. It had no case like this one, so this counts as unchecked.", "On 14 measured vertical detachment energies (two thirds of them of metal halides' closed-shell anions), ωB97M-V is off by a mean of 0.13 eV (2.7%), but that is too few to judge. It gave no value for 1 more. Its mean signed error is -2.0%, and its largest is 0.22 eV. Its differences between related molecules are 17% off, and 5 of the 5 that are clearly not zero have the right sign. The other methods' mean errors are PBE0-D3(BJ) 11.1% on 14, r²SCAN-D4 15.0% on 14, B2GP-PLYP-D3(BJ) 5.4% on 14, CCSD(T) 1.2% on 14.", "On 16 measured thresholds of dissociative ionisation (of halomethanes, three hydrides and three carbonyls), ωB97M-V is off by a mean of 0.25 eV (2.1%), which passes the limit of 3% that was set beforehand, as do its trends. It had no case like this one, so this counts as unchecked.", "Vertical affinities and the other thresholds have no check of their own."], "check_of_the_search": "120 of these molecules, of up to 25 atoms, were drawn at random and calculated again from other starts, with twice the search. Of 63 main-group ones, 59 kept their ionisation energies and adiabatic affinity within 0.05 eV (about 0.5% of an ionisation energy), and in 1 a value changed by over 0.2 eV or only one search found the ion. Of 57 with a transition metal, 54 kept their ionisation energies and adiabatic affinity within 0.05 eV (about 0.5% of an ionisation energy), and in none a value changed by over 0.2 eV or only one search found the ion.", "check_in_a_second_code": "Psi4 1.11 repeated ωB97M-V's single points for 56 small molecules drawn at random, from its own first guess and with no search for the electronic state. Of 99 adiabatic ionisation energies and affinities, 88 agree within 0.02 eV (about 0.2% of an ionisation energy, or 1% of an affinity), and 9 differ by over 0.1 eV. In 8 of those Psi4's total energies are the higher, as they would be if it stopped in a higher state. The median difference is 0.3 meV. ", "doubts": ["Some of these results are doubtful; see the notes after them."], "ionisation": {"vertical_ionisation_energy": {"eV": {"ωB97M-V": 6.21, "PBE0-D3(BJ)": 6.19, "r²SCAN-D4": 6.44, "B2GP-PLYP-D3(BJ)": 7.58}, "agreement": "They agree on its sign, and span 1.39 eV (22% of ωB97M-V's).", "of_which_eV": {"spin–orbit": 0.0}}, "adiabatic_ionisation_energy": {"eV": {"ωB97M-V": 5.67, "PBE0-D3(BJ)": 5.7, "r²SCAN-D4": 5.97, "B2GP-PLYP-D3(BJ)": 7.35}, "agreement": "They agree on its sign, and span 1.68 eV (30% of ωB97M-V's).", "of_which_eV": {"zero-point": 0.01, "spin–orbit": 0.0}}, "the_ion's_relaxation_from_the_neutral's_structure_in_ωB97M-V_eV": -0.55, "the_orbital_that_is_emptied_in_ωB97M-V": {"percent_on": {"Fe 3d": 72, "C 2p": 23}, "rms_radius_Å": 1.4, "without_that_electron_it_is_a": "doublet"}}, "attachment": {"adiabatic_electron_affinity": {"eV": {"ωB97M-V": 0.0, "PBE0-D3(BJ)": 0.07, "r²SCAN-D4": -0.08, "B2GP-PLYP-D3(BJ)": -1.24}, "agreement": "They disagree on its sign, and span 1.31 eV.", "of_which_eV": {"zero-point": 0.18, "spin–orbit": 0.0}}, "anion's_vertical_detachment_energy": {"eV": {"ωB97M-V": 1.35, "PBE0-D3(BJ)": 1.18, "r²SCAN-D4": 1.31, "B2GP-PLYP-D3(BJ)": 2.01}, "agreement": "They agree on its sign, and span 0.83 eV (61% of ωB97M-V's).", "of_which_eV": {"spin–orbit": 0.0}}, "the_extra_electron's_orbital_in_the_relaxed_anion_in_ωB97M-V": {"percent_on": {"Fe 3d": 92}, "rms_radius_Å": 1.1, "without_that_electron_it_is_a": "triplet"}, "notes": ["At the neutral's structure, Fe(C6H6)(C4H6)⁻ isn't bound in these calculations, so no vertical affinity is given.", "In ωB97M-V the anion lies above the neutral and a free electron, so it's at best metastable."]}, "breaking": {"a_threshold_is": "The least energy that an electron has to bring, for two parts at rest in their lowest forms. An ion can appear later than that, since no barrier or rate of breaking is calculated, and attachment happens only at the molecule's resonances, which aren't calculated either. A negative threshold means that the step gives out energy. To break a bond into neutrals or an ion pair, an electron usually has to excite the molecule first, which can take several eV more than the energy given. Only the breaks that are listed were calculated, and another, such as one within a ligand or the loss of H2 or HX, may need less.", "breaks": [{"parts": [{"species": "Fe(C4H6)", "name": "(butadiene)iron", "spins": {"Fe(C4H6)": "quintet", "Fe(C4H6)⁺": "quartet", "Fe(C4H6)⁻": "quartet"}, "in_ωB97M-V_eV": {"adiabatic ionisation energy": 6.25, "adiabatic electron affinity": 0.61}}, {"species": "C6H6", "name": "benzene", "spins": {"C6H6": "singlet", "C6H6⁺": "doublet"}, "in_ωB97M-V_eV": {"adiabatic ionisation energy": 9.08}, "notes": ["No form of C6H6⁻ was found that holds its electron and lies less than 1 eV above C6H6, in ωB97X-D3(BJ) and without zero-point energy."]}], "thresholds": [{"bond dissociation energy at 0 K": "Fe(C6H6)(C4H6) → Fe(C4H6) + C6H6", "eV": {"ωB97M-V": 1.65, "PBE0-D3(BJ)": 1.41, "r²SCAN-D4": 2.35, "B2GP-PLYP-D3(BJ)": 3.38}, "agreement": "They agree on its sign, and span 1.97 eV (119% of ωB97M-V's).", "of_which_eV": {"zero-point": -0.18, "spin–orbit": 0.0}}, {"dissociative ionisation": "e⁻ + Fe(C6H6)(C4H6) → Fe(C4H6)⁺ + C6H6 + 2 e⁻", "eV": {"ωB97M-V": 7.9, "PBE0-D3(BJ)": 7.9, "r²SCAN-D4": 8.96, "B2GP-PLYP-D3(BJ)": 9.78}, "agreement": "They agree on its sign, and span 1.88 eV (24% of ωB97M-V's).", "of_which_eV": {"zero-point": -0.15, "spin–orbit": 0.0}, "dissociation_energy_of_Fe(C6H6)(C4H6)⁺_into_these_in_ωB97M-V_eV": 2.23}, {"dissociative ionisation": "e⁻ + Fe(C6H6)(C4H6) → Fe(C4H6) + C6H6⁺ + 2 e⁻", "eV": {"ωB97M-V": 10.73, "PBE0-D3(BJ)": 10.47, "r²SCAN-D4": 11.37, "B2GP-PLYP-D3(BJ)": 12.52}, "agreement": "They agree on its sign, and span 2.05 eV (19% of ωB97M-V's).", "of_which_eV": {"zero-point": -0.24, "spin–orbit": 0.0}, "dissociation_energy_of_Fe(C6H6)(C4H6)⁺_into_these_in_ωB97M-V_eV": 5.06}, {"dissociative attachment": "e⁻ + Fe(C6H6)(C4H6) → Fe(C4H6)⁻ + C6H6", "eV": {"ωB97M-V": 1.04, "PBE0-D3(BJ)": 0.93, "r²SCAN-D4": 1.82, "B2GP-PLYP-D3(BJ)": 2.95}, "agreement": "They agree on its sign, and span 2.02 eV (194% of ωB97M-V's).", "of_which_eV": {"zero-point": -0.23, "spin–orbit": 0.0}, "dissociation_energy_of_Fe(C6H6)(C4H6)⁻_into_these_in_ωB97M-V_eV": 1.04}, {"ion pair": "e⁻ + Fe(C6H6)(C4H6) → Fe(C4H6)⁻ + C6H6⁺ + e⁻", "eV": {"ωB97M-V": 10.12, "PBE0-D3(BJ)": 9.99, "r²SCAN-D4": 10.84, "B2GP-PLYP-D3(BJ)": 12.09}, "agreement": "They agree on its sign, and span 2.10 eV (21% of ωB97M-V's).", "of_which_eV": {"zero-point": -0.3, "spin–orbit": 0.0}}]}, {"parts": [{"species": "Fe(C6H6)", "name": "(benzene)iron", "spins": {"Fe(C6H6)": "triplet", "Fe(C6H6)⁺": "quartet", "Fe(C6H6)⁻": "quartet"}, "in_ωB97M-V_eV": {"adiabatic ionisation energy": 5.42, "adiabatic electron affinity": 0.24}}, {"species": "1,3-C4H6", "name": "1,3-butadiene", "spins": {"1,3-C4H6": "singlet", "1,3-C4H6⁺": "doublet"}, "in_ωB97M-V_eV": {"adiabatic ionisation energy": 8.76}, "notes": ["No form of 1,3-C4H6⁻ was found that holds its electron and lies less than 1 eV above 1,3-C4H6, in ωB97X-D3(BJ) and without zero-point energy."]}], "thresholds": [{"bond dissociation energy at 0 K": "Fe(C6H6)(C4H6) → Fe(C6H6) + 1,3-C4H6", "eV": {"ωB97M-V": 2.1, "PBE0-D3(BJ)": 2.12, "r²SCAN-D4": 2.73, "B2GP-PLYP-D3(BJ)": 3.83}, "agreement": "They agree on its sign, and span 1.73 eV (82% of ωB97M-V's).", "of_which_eV": {"zero-point": -0.17, "spin–orbit": 0.0}}, {"dissociative ionisation": "e⁻ + Fe(C6H6)(C4H6) → Fe(C6H6)⁺ + 1,3-C4H6 + 2 e⁻", "eV": {"ωB97M-V": 7.53, "PBE0-D3(BJ)": 7.68, "r²SCAN-D4": 8.77, "B2GP-PLYP-D3(BJ)": 9.18}, "agreement": "They agree on its sign, and span 1.65 eV (22% of ωB97M-V's).", "of_which_eV": {"zero-point": -0.16, "spin–orbit": 0.0}, "dissociation_energy_of_Fe(C6H6)(C4H6)⁺_into_these_in_ωB97M-V_eV": 1.86}, {"dissociative ionisation": "e⁻ + Fe(C6H6)(C4H6) → Fe(C6H6) + 1,3-C4H6⁺ + 2 e⁻", "eV": {"ωB97M-V": 10.86, "PBE0-D3(BJ)": 10.8, "r²SCAN-D4": 11.35, "B2GP-PLYP-D3(BJ)": 12.64}, "agreement": "They agree on its sign, and span 1.84 eV (17% of ωB97M-V's).", "of_which_eV": {"zero-point": -0.19, "spin–orbit": 0.0}, "dissociation_energy_of_Fe(C6H6)(C4H6)⁺_into_these_in_ωB97M-V_eV": 5.19}, {"dissociative attachment": "e⁻ + Fe(C6H6)(C4H6) → Fe(C6H6)⁻ + 1,3-C4H6", "eV": {"ωB97M-V": 1.87, "PBE0-D3(BJ)": 1.62, "r²SCAN-D4": 2.11, "B2GP-PLYP-D3(BJ)": 3.65}, "agreement": "They agree on its sign, and span 2.03 eV (109% of ωB97M-V's).", "of_which_eV": {"zero-point": -0.22, "spin–orbit": 0.0}, "dissociation_energy_of_Fe(C6H6)(C4H6)⁻_into_these_in_ωB97M-V_eV": 1.86}, {"ion pair": "e⁻ + Fe(C6H6)(C4H6) → Fe(C6H6)⁻ + 1,3-C4H6⁺ + e⁻", "eV": {"ωB97M-V": 10.63, "PBE0-D3(BJ)": 10.3, "r²SCAN-D4": 10.73, "B2GP-PLYP-D3(BJ)": 12.46}, "agreement": "They agree on its sign, and span 2.16 eV (20% of ωB97M-V's).", "of_which_eV": {"zero-point": -0.24, "spin–orbit": 0.0}}]}], "notes": ["In ωB97M-V the lowest dissociative ionisation here is e⁻ + Fe(C6H6)(C4H6) → Fe(C6H6)⁺ + 1,3-C4H6 + 2 e⁻, at 7.53 eV. It's the lowest in the other methods too.", "In ωB97M-V the lowest dissociative attachment here is e⁻ + Fe(C6H6)(C4H6) → Fe(C4H6)⁻ + C6H6, at 1.04 eV. It's the lowest in the other methods too."]}, "structures": [{"species": "Fe(C6H6)(C4H6)", "spin": "singlet", "in_ωB97X-D3(BJ)": {"parts": [{"part": "Fe", "count": 1, "Hirshfeld_charge_e": 0.06}, {"part": "C6H6", "count": 1, "distances_Å": {"Fe–C": [2.062, 2.063, 2.064, 2.072, 2.085, 2.088]}, "Hirshfeld_charge_e": 0.14}, {"part": "C4H6", "count": 1, "distances_Å": {"Fe–C": [1.992, 1.993, 2.04, 2.04]}, "Hirshfeld_charge_e": -0.21}], "angles_degrees": {"C4H6–Fe–C6H6": [174]}, "zero_point_energy_eV": 5.268, "atoms_Å": "Fe 0.000 0.000 0.000; C 0.688 -1.893 -0.439; C 1.746 -1.096 0.068; C 1.604 -0.383 1.282; C 0.378 -0.438 1.990; C -0.670 -1.264 1.516; C -0.516 -1.976 0.301; H 0.783 -2.391 -1.405; H 2.648 -0.956 -0.531; H 2.395 0.294 1.608; H 0.231 0.175 2.882; H -1.638 -1.263 2.022; H -1.368 -2.517 -0.114; C 0.753 1.341 -1.340; C 0.011 1.970 -0.297; C -1.315 1.494 -0.098; C -1.740 0.446 -0.966; H 0.308 1.196 -2.330; H 1.832 1.536 -1.366; H 0.468 2.651 0.428; H -1.886 1.805 0.782; H -1.580 0.518 -2.047; H -2.663 -0.079 -0.692"}}, {"species": "Fe(C6H6)(C4H6)⁺", "spin": "doublet", "⟨S²⟩_in_ωB97M-V": 0.78, "spins_relaxed": ["doublet", "quartet"], "electronic_energies_of_other_low_spins_over_this_one_eV": {"quartet": {"ωB97M-V": 0.17, "PBE0-D3(BJ)": 0.15, "r²SCAN-D4": 0.7, "B2GP-PLYP-D3(BJ)": 0.07}}, "starts_relaxed": {"by the learned potential": 48, "by DFT": 5}, "in_ωB97X-D3(BJ)": {"parts": [{"part": "Fe", "count": 1, "Hirshfeld_charge_e": 0.16, "Hirshfeld_spin": 1.03}, {"part": "C6H6", "count": 1, "distances_Å": {"Fe–C": [2.131, 2.132, 2.165, 2.165, 2.166, 2.25]}, "Hirshfeld_charge_e": 0.57, "Hirshfeld_spin": 0.0}, {"part": "C4H6", "count": 1, "distances_Å": {"Fe–C": [2.044, 2.044, 2.048, 2.048]}, "Hirshfeld_charge_e": 0.27, "Hirshfeld_spin": -0.03}], "angles_degrees": {"C4H6–Fe–C6H6": [164]}, "zero_point_energy_eV": 5.28, "atoms_Å": "Fe 0.000 0.000 0.000; C 0.697 -2.040 -0.210; C 1.755 -1.195 0.181; C 1.636 -0.404 1.359; C 0.474 -0.463 2.150; C -0.623 -1.210 1.684; C -0.515 -2.005 0.508; H 0.776 -2.632 -1.125; H 2.664 -1.138 -0.419; H 2.456 0.261 1.641; H 0.388 0.143 3.054; H -1.574 -1.178 2.222; H -1.375 -2.581 0.164; C 0.831 1.479 -1.146; C 0.009 2.038 -0.158; C -1.327 1.555 0.026; C -1.821 0.520 -0.779; H 0.434 1.175 -2.122; H 1.897 1.720 -1.139; H 0.437 2.674 0.622; H -1.857 1.844 0.939; H -1.570 0.448 -1.844; H -2.758 0.035 -0.496"}}, {"species": "Fe(C6H6)(C4H6)⁻", "spin": "doublet", "⟨S²⟩_in_ωB97M-V": 0.82, "spins_relaxed": ["doublet", "quartet"], "electronic_energies_of_other_low_spins_over_this_one_eV": {"quartet": {"ωB97M-V": 0.35, "PBE0-D3(BJ)": 0.16, "r²SCAN-D4": 0.6, "B2GP-PLYP-D3(BJ)": 1.01}}, "starts_relaxed": {"by the learned potential": 44, "by DFT": 6}, "in_ωB97X-D3(BJ)": {"parts": [{"part": "Fe", "count": 1, "Hirshfeld_charge_e": 0.09, "Hirshfeld_spin": 1.19}, {"part": "C6H6", "count": 1, "distances_Å": {"Fe–C": [2.002, 2.025, 2.07, 2.084, 2.838, 2.844]}, "Hirshfeld_charge_e": -0.57, "Hirshfeld_spin": -0.1}, {"part": "C4H6", "count": 1, "distances_Å": {"Fe–C": [2.004, 2.036, 2.059, 2.09]}, "Hirshfeld_charge_e": -0.53, "Hirshfeld_spin": -0.09}], "angles_degrees": {"C4H6–Fe–C6H6": [165]}, "zero_point_energy_eV": 5.093, "atoms_Å": "Fe 0.000 0.000 0.000; C 0.622 -1.955 -0.277; C 2.065 -1.945 0.079; C 2.434 -1.056 1.024; C 1.344 -0.209 1.579; C 0.081 -0.874 1.825; C -0.306 -1.797 0.827; H 0.305 -2.581 -1.118; H 2.768 -2.660 -0.369; H 3.461 -0.987 1.405; H 1.627 0.609 2.253; H -0.586 -0.614 2.654; H -1.290 -2.276 0.848; C 0.546 1.139 -1.626; C 0.155 1.935 -0.497; C -1.104 1.706 0.122; C -1.942 0.665 -0.396; H -0.165 0.953 -2.442; H 1.590 1.212 -1.954; H 0.879 2.582 0.015; H -1.312 2.182 1.088; H -2.103 0.582 -1.479; H -2.813 0.371 0.205"}}], "notes_on_the_results": {"doubts": ["The double hybrid lies 1.73 eV outside the other functionals' range for e⁻ + Fe(C6H6)(C4H6) → Fe(C6H6)⁻ + 1,3-C4H6⁺ + e⁻ (and over 0.6 eV for the anion's vertical detachment energy, the vertical ionisation energy, the adiabatic electron affinity, the adiabatic ionisation energy and 8 more thresholds). Either side may be wrong, as where one determinant describes a species badly.", "In the reference determinant of B2GP-PLYP-D3(BJ), Fe(C6H6)(C4H6)⁺ is a mixture of spins (⟨S²⟩ is 1.27, against 0.75 for a pure doublet), which makes B2GP-PLYP-D3(BJ) less sure.", "In the reference determinant of B2GP-PLYP-D3(BJ), Fe(C6H6)(C4H6)⁻ is a mixture of spins (⟨S²⟩ is 1.35, against 0.75 for a pure doublet), which makes B2GP-PLYP-D3(BJ) less sure.", "In the reference determinant of B2GP-PLYP-D3(BJ), Fe(C4H6)⁺ is a mixture of spins (⟨S²⟩ is 4.23, against 3.75 for a pure quartet), which makes B2GP-PLYP-D3(BJ) less sure.", "The methods disagree on the spin of Fe(C4H6)⁻: the sextet is lower in B2GP-PLYP-D3(BJ), by up to 0.07 eV. The relaxed Fe(C4H6)⁻ is taken as the quartet in every method.", "In ωB97M-V, Fe(C4H6)⁻ is a mixture of spins (⟨S²⟩ is 4.26, against 3.75 for a pure quartet), and no energy is corrected for that.", "In ωB97M-V, Fe(C6H6) is a mixture of spins (⟨S²⟩ is 2.20, against 2.00 for a pure triplet), and no energy is corrected for that.", "Fe(C6H6)⁺ keeps 1 imaginary mode, of up to 62i cm⁻¹, which pushing the atoms that way didn't remove.", "The doublet of Fe(C6H6)⁻ lies too close to its quartet to be sure of its spin.", "In ωB97M-V, Fe(C6H6)⁻ is a mixture of spins (⟨S²⟩ is 4.18, against 3.75 for a pure quartet), and no energy is corrected for that.", "In the reference determinant of B2GP-PLYP-D3(BJ), Fe(C6H6)(C4H6)⁺ at the neutral's structure is a mixture of spins (⟨S²⟩ is 1.22, against 0.75 for a pure doublet), which makes B2GP-PLYP-D3(BJ) less sure.", "In ωB97M-V, Fe(C6H6)(C4H6) at the anion's structure is a mixture of spins (⟨S²⟩ is 2.23, against 2.00 for a pure triplet), and no energy is corrected for that."]}, "run_times": ["ωB97X-D3(BJ) relaxations of a neutral species, with its vibrations, and its single points in four functionals and with spin–orbit coupling, and its ions at that structure, its Hartree–Fock orbitals and its dipole in small fields, in PySCF (23 atoms): 1,204 s on 16 vCPUs (AMD EPYC).", "search over the ions' shapes, conformers and spins, with the learned potential OrbMol-v2, 5 runs (10 to 23 atoms): 37 to 359 s each on 4 vCPUs (AMD EPYC).", "ωB97X-D3(BJ) relaxations of a cation, with its vibrations, and its single points in four functionals and with spin–orbit coupling, in PySCF (23 atoms): 4,748 s on 16 vCPUs (AMD EPYC).", "ωB97X-D3(BJ) relaxations of an anion, with its vibrations, and its single points in four functionals and with spin–orbit coupling, in PySCF (23 atoms): 2,901 s on 16 vCPUs (AMD EPYC).", "ωB97X-D3(BJ) relaxations of a neutral species, with its vibrations, and its single points in four functionals and with spin–orbit coupling, and its ions at that structure, its Hartree–Fock orbitals and its dipole in small fields, in PySCF, 3 runs (10 to 12 atoms): 207 to 1,850 s each on 4 vCPUs (AMD EPYC).", "ωB97X-D3(BJ) relaxations of a cation, with its vibrations, and its single points in four functionals and with spin–orbit coupling, in PySCF, 3 runs (10 to 12 atoms): 285 to 1,868 s each on 4 vCPUs (AMD EPYC).", "ωB97X-D3(BJ) relaxations of an anion, with its vibrations, and its single points in four functionals and with spin–orbit coupling, in PySCF (11 atoms): 3,221 s on 4 vCPUs (AMD EPYC).", "ωB97X-D3(BJ) relaxations of an anion, in PySCF, 2 runs (10 to 12 atoms): 63 to 112 s each on 4 vCPUs (AMD EPYC).", "ωB97X-D3(BJ) relaxations of a neutral species, with its vibrations, and its single points in four functionals and with spin–orbit coupling, and its ions at that structure, its Hartree–Fock orbitals and its dipole in small fields, in PySCF (13 atoms): 1,616 s on 8 vCPUs (AMD EPYC).", "ωB97X-D3(BJ) relaxations of a cation, with its vibrations, and its single points in four functionals and with spin–orbit coupling, in PySCF (13 atoms): 737 s on 8 vCPUs (AMD EPYC).", "ωB97X-D3(BJ) relaxations of an anion, with its vibrations, and its single points in four functionals and with spin–orbit coupling, in PySCF (13 atoms): 779 s on 8 vCPUs (AMD EPYC)."]}